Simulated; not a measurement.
{"formula": "Ru2TiSn", "space_group": "Fm-3m", "property": "relaxed structure and ground state", "method": {"name": "r²SCAN0", "program": "dft", "in_general": "The crystal is relaxed with density functional theory in a plane-wave PAW code, using r²SCAN0, a hybrid of r²SCAN with a quarter of exact exchange, with spin. DFT starts from a learned potential's guess (PET-MAD or PET-OMat) where that lies near the starting structure, and from the starting structure too where the guess goes far. A few collinear magnetic orders are tried wherever a moment survives, and the relaxation keeps the starting symmetry unless such an order lowers it. All this is at 0 K, for perfectly ordered crystals, without zero-point energy, spin–orbit coupling, a Hubbard U or long-range dispersion forces. Here r²SCAN relaxes each crystal first and searches its magnetic orders. r²SCAN0 then relaxes it again on a coarser k-mesh, and its energy is corrected to the usual mesh by the change that r²SCAN shows between the two. In HSE06, where we tested it, that leaves an error of about 2 meV per atom in an insulator, and up to 20 in a metal. Where both functionals give a crystal no moments and a gap of over 0.15 eV, and r²SCAN shows that the coarser mesh displaces its structure, that is corrected in the same way.", "caveats": ["r²SCAN0 is meant for wide gaps. In our tests, those that it put under 5 eV were 0.8 eV too wide on average."]}, "values": {"volume_Å3_per_atom": 14.92, "density_g_per_cm3": 10.26, "band_gap_eV": 1.45, "least_direct_gap_eV": 1.45, "magnetic_order": "none"}, "structure": {"cell": {"a": 6.203}, "sites": [["Ru", "8c", 0.25, 0.25, 0.25], ["Ti", "4a", 0, 0, 0], ["Sn", "4b", 0.5, 0.5, 0.5]], "relaxed_in": "r²SCAN0", "starting_structure": "a calculated one from the Materials Cloud three-dimensional crystals database, as copied in the data set Massive Atomic Diversity", "before_relaxation": {"space_group": "Fm-3m", "cell": {"a": 6.216}, "sites": [["Ru", "8c", 0.25, 0.25, 0.25], ["Ti", "4a", 0, 0, 0], ["Sn", "4b", 0.5, 0.5, 0.5]]}}, "notes_on_the_results": {"notes": ["Relaxed Ru₂TiSn: space group Fm-3m, 4 atoms in the primitive cell, 14.92 Å³ per atom, 10.26 g/cm³", "Neighbours: Ru has 4 Sn at 2.69 Å, 4 Ti at 2.69 Å and 6 Ru at 3.10 Å. Ti has 8 Ru at 2.69 Å and 6 Sn at 3.10 Å. Sn has 8 Ru at 2.69 Å and 6 Ti at 3.10 Å.", "Formation energy: −0.967 eV per atom, from hcp Ru (space group P6_3/mmc), ω-Ti (space group P6/mmm; r²SCAN0 puts this form 25 meV per atom lower than hcp Ti) and grey Sn (space group Fd-3m).", "Magnetism: no moments. No lower state with moments came from a search in r²SCAN, or from a start with high spins in r²SCAN0.", "r²SCAN had relaxed the crystal to 15.27 Å³ per atom.", "Band gap (r²SCAN0): 1.45 eV, direct, at Γ. The conduction bands are as low at X, to within 0.01 eV. On this structure r²SCAN's gap is 0.14 eV, and its least direct gap is 0.24 eV. r²SCAN0 is meant for wide gaps. In our tests, those that it put under 5 eV were 0.8 eV too wide on average."]}, "run_times": {"this_calculation": ["r²SCAN single point, 7 runs (4 atoms): from 3 s (5×5×5 k-mesh, spin-polarised) to 6 s (9×9×9 k-mesh) on 4 vCPUs, summing to 28 s.", "r²SCAN relaxation (4 atoms, 7×7×7 k-mesh, 4 steps): 4 s on 4 vCPUs (AMD EPYC 9R45).", "r²SCAN0 single point, 3 runs (4 atoms): from 5 s (5×5×5 k-mesh) to 7 s (5×5×5 k-mesh, spin-polarised) on 16 vCPUs (AMD EPYC), summing to 17 s.", "r²SCAN0 single point (4 atoms, 5×5×5 k-mesh, spin-polarised): 20 s on 16 vCPUs (AMD EPYC).", "r²SCAN0 relaxation (4 atoms, 5×5×5 k-mesh, 5 steps): 13 s on 16 vCPUs (Intel Xeon).", "r²SCAN single point with band energies, 4 runs (4 atoms, 7×7×7 k-mesh): from 4 s (bands at 6 k-points) to 6 s (bands at 73 k-points) on 4 vCPUs (Intel Xeon), summing to 18 s.", "Together these used 17 vCPU-minutes."]}}